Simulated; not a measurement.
{"formula": "NbMoB2", "space_group": "Amm2", "property": "relaxed structure and formation energy", "method": {"name": "r²SCAN", "program": "dft", "known_error": "On alloys and other crystals with few anions or none in our tests, it missed measured formation enthalpies by 0.05 eV per atom and volumes by 1.5% on average. Its competing phases and elements may have used any of our builds. Put on one zero, their energies agreed within 0.13 meV per atom in nine of ten, but about one magnetic run in fifty ended in another state."}, "notes": ["A learned potential took the relaxation's first steps, and DFT finished it. No distortion of lower symmetry was looked for, except any that an order of spins or orbitals brings, so the crystal may be unstable against one.", "The hull is built from a list of measured and predicted phases of these elements, in the same method. Most of those were relaxed by a learned potential and then loosely by DFT, which in a few left the potential's cell as it was.", "In our tests the cohesive energies of 22 transition metals missed by 0.4 eV per atom on average, and a compound carries its elements' errors in proportion.", "The states at the Fermi level are averaged over about 0.1 eV.", "A label such as B1 counts that element's sites, in the structure's order.", "The formation energy is relative to bcc Nb, bcc Mo and α-rhombohedral B.", "Our list of phases has no other structure of this formula, so none was compared."], "values": {"formation_energy_eV_per_atom": -0.694, "energy_above_hull_meV_per_atom": 0, "cohesive_energy_eV_per_atom": 6.8, "band_gap_eV": 0.0, "states_at_fermi_level_per_eV_per_atom": 0.39, "unenhanced_sommerfeld_coefficient_mJ_per_K2_per_mol_of_atoms": 0.91, "density_g_per_cm3": 8.07, "volume_Å3_per_atom": 10.83, "magnetic_order": "none", "dimensions_of_bonding": 3, "is_polar": true, "nearest_neighbours_Å": {"B–B": 1.86, "Mo–B": 2.36, "Nb–B": 2.37}, "neighbours": {"Nb": "7 B (4 at 2.37, 2 at 2.40 and 1 at 2.52 Å), 6 Mo (4 at 2.88 and 2 at 2.95 Å) and 4 Nb (2 at 3.12 and 2 at 3.23 Å)", "Mo": "7 B (6 at 2.36 and 1 at 2.57 Å), 6 Nb (4 at 2.88 and 2 at 2.95 Å) and 4 Mo (2 at 3.12 and 2 at 3.23 Å)", "B1": "2 B at 1.86 Å (114° apart), 4 Mo at 2.36 Å and 3 Nb (2 at 2.40 and 1 at 2.52 Å)", "B2": "2 B at 1.86 Å (114° apart), 3 Mo (2 at 2.36 and 1 at 2.57 Å) and 4 Nb at 2.37 Å"}, "lowest_mixture_of_other_formulas": [{"formula": "MoB", "space_group": "I4_1/amd", "share_of_atoms": 0.5, "formation_energy_eV_per_atom": -0.525, "structure_is_from": "the Materials Project"}, {"formula": "NbB", "space_group": "Cmcm", "share_of_atoms": 0.5, "formation_energy_eV_per_atom": -0.851, "structure_is_from": "the Materials Project"}], "energy_above_that_mixture_meV_per_atom": -6}, "structure": {"cell": {"a": 3.121, "b": 3.226, "c": 8.604}, "sites": [["Nb", "2a", 0, 0, 0], ["Mo", "2b", 0.5, 0, 0.2903], ["B", "2a", 0, 0, 0.7065], ["B", "2b", 0.5, 0, 0.5894]], "relaxed_in": "r²SCAN", "before_relaxation": {"source": "a calculated one from the Alexandria database", "space_group": "Amm2", "cell": {"a": 3.132, "b": 3.237, "c": 8.677}, "sites": [["Nb", "2a", 0, 0, 0], ["Mo", "2b", 0.5, 0, 0.2897], ["B", "2a", 0, 0, 0.7062], ["B", "2b", 0.5, 0, 0.5907]]}}, "notes_on_the_results": {"notes": ["The relaxed crystal is itself among the listed phases, one built by analogy with a form of NbWB₂.", "No lower state came from starting with parallel or opposed spins."]}, "run_times": {"relaxation_and_ground_state": ["The learned potential PET-MAD, first guess at the structure, which DFT may not use (4 atoms): 8 s on 4 vCPUs (AMD EPYC).", "r²SCAN single point, 9 runs: from 5 s (4 atoms, 768 k-points, light settings) to 24 s (8 atoms, 384 k-points, spin-polarised, light settings) on 4 vCPUs (AMD EPYC), summing to 2.1 min.", "r²SCAN relaxation (4 atoms, 864 k-points, 6 steps): 10 s on 4 vCPUs (AMD EPYC).", "r²SCAN relaxation (4 atoms, 5,040 k-points, 5 steps): 12 s on 16 vCPUs (AMD EPYC).", "r²SCAN single point with band energies (4 atoms, 972 k-points, bands at 713 k-points): 16 s on 4 vCPUs (AMD EPYC).", "Together these used 14 vCPU-minutes."]}}